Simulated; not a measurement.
{"property": "XPS core-level shifts at a defect", "host": "monoclinic HfO₂", "formula": "HfO2", "space_group": "P2_1/c", "defect": "F on a site of O next to F on a site of O", "symbol": "F_O–F_O(-2)", "charge": -2, "series": ["Core-level shifts of F in monoclinic HfO₂", "Core-level shifts of the host's atoms around a guest on a site of O next to F on a site of O in monoclinic HfO₂"], "method": "Every value is calculated by DFT, and not measured, in the plane-wave PAW program VASP 6.6.1. The cell has 144 sites, on a lattice from r²SCAN in our DFT code, with one mean-value k-point, a cutoff of 410 eV and the PAW files F, Hf_sv_GW and O. The start is the lowest state of this charge in an earlier search of many sites, shapes and spins, in r²SCAN and HSE06. Its relaxation is in the meta-GGA r²SCAN, as a closed shell. That state's bonds, charges and core levels are used to choose at most three atoms, within 5.5 Å of the defect. On that structure, r²SCAN, the screened hybrid HSE06 and the GGA PBEsol give each one's binding energy as the difference of two total energies (ΔSCF), without and with a whole core hole. Its electron leaves the cell, the valence electrons relax, and the atoms and the other core electrons are held. The hole has no spin, and there is no spin–orbit coupling. Such an energy holds a constant of the PAW file, so only its shift is given, from a reference in the same supercell. Our own code aligns each cell with the perfect one by its far atoms' core levels, and takes out the potential of a charged defect's images, as Kumagai and Oba's point charges (Phys. Rev. B 89, 195205) in the crystal's calculated static permittivity. Bader charges are from critic2, with the smooth valence density summed in the whole density's basins, so they can differ from all-electron ones. The warm-ups start from neutral atoms' density, which in a charged cell draws a harmless warning from VASP's mixer (BRMIX).", "definitions": "A positive shift is to a higher binding energy. It's that between two peaks of one sample, with one Fermi level, in the limit of few defects. A defect that moves the Fermi level also moves all the peaks together, which isn't counted. A charged defect's own potential is counted, with no screening by free carriers or by a nearby defect of the other sign. The initial-state part is from the Kohn–Sham core level in the ground state, and the screening part is the rest, which is negative where the electrons screen the hole better than at the reference. The final state is the one that an SCF with a closed shell reached, and there are no satellites, widths or intensities. Few atoms lie beside a dilute defect, so a shift doesn't show that its peak could be seen. A small v is a vacancy.", "lab_check": "This method missed its lab check, whose mark was a mean miss of 25%. On 36 shifts of a host's atom with one or two known bonds changed, r²SCAN's mean miss was 0.63 eV, or 56% of the measured shifts' mean size (59% in HSE06 and 52% in PBEsol). Of the 34 that were measured at 0.3 eV or more, it gave 33 the right sign and 1 almost no shift, but it gave the smaller shift of Si–H in silicon the wrong sign. All are lines of O, C, Si, Ge or As, so no metal's line was checked, and none was measured at a lone defect in a bulk crystal. They are of the same bond at a surface, at an interface or in a film, where its strain, screening and charge differ. Our shift was too large in 13 of the 14 where our defect was charged (mostly O–H), and too small in 15 of the 22 where it was neutral. On 6 shifts between two forms of a guest, mostly in heavily doped or implanted samples, r²SCAN's mean miss was 2.55 eV (89%), with every sign right. Most of that miss is from two shifts in SiO₂ between forms of opposite charge, which it made about 2.5 times too large.", "known_error": "In our tests in r²SCAN, a cell about twice as large moved 35 shifts at 16 charged defects by a mean 0.02 eV (1.5% of their mean size) and at most 0.08, and 12 shifts at 6 neutral ones by a mean 0.04 eV (6%) and at most 0.15, at a deep defect in silicon. A cutoff of 600 eV with harder PAW files for the light elements moved 20 shifts by a mean 0.01 eV (0.7%). Like atoms' core levels in the perfect cells differ by up to 0.04 eV, and mostly by under 0.01, so a shift of under 0.1 eV means little. Searching 61 defects again, with three times the random moves, found a lower state at 7 of their 183 stable charges (4%).", "notes": ["In our tests on a few gas molecules, this PAW file for Hf, with its frozen core, made Hf 4f shifts from the HfO₂ molecule's line about 0.3 eV (19%) larger than all-electron ΔSCF's in PySCF."], "lines": [{"line": "F 1s", "atom": "F1", "which": "the defect's own F", "neighbours_in_r²SCAN": "3 Hf at 2.16 to 2.80 Å, 1 F at 2.29 Å and 4 O at 2.43 to 2.74 Å", "Bader_charge_in_r²SCAN_e": -0.8, "against": "the line of F_O(+1) in the same crystal", "shift_eV": {"r²SCAN": -1.74, "HSE06": -1.78, "PBEsol": -1.69}, "agreement_between_methods": "The three methods agree on the sign. They span 0.09 eV, or 5% of their mean size.", "parts_in_r²SCAN_eV": {"initial_state": -1.55, "screening": -0.19}, "alignment_and_images_included_in_r²SCAN_eV": -0.52, "reference_sites_in_r²SCAN": [{"neighbours": "3 Hf at 2.15 to 2.28 Å and 6 O at 2.48 to 2.77 Å", "Bader_charge_e": -0.79}]}, {"line": "F 1s", "atom": "F2", "which": "the defect's own F", "neighbours_in_r²SCAN": "4 Hf at 2.25 to 2.67 Å, 1 F at 2.29 Å and 5 O at 2.49 to 2.71 Å", "Bader_charge_in_r²SCAN_e": -0.83, "against": "the line of F_O(+1) in the same crystal", "shift_eV": {"r²SCAN": -1.68, "HSE06": -1.79, "PBEsol": -1.57}, "agreement_between_methods": "The three methods agree on the sign. They span 0.22 eV, or 13% of their mean size.", "parts_in_r²SCAN_eV": {"initial_state": -1.31, "screening": -0.37}, "alignment_and_images_included_in_r²SCAN_eV": -0.52, "reference_sites_in_r²SCAN": [{"neighbours": "3 Hf at 2.15 to 2.28 Å and 6 O at 2.48 to 2.77 Å", "Bader_charge_e": -0.79}]}, {"line": "Hf 4f", "atom": "Hf3", "which": "the Hf whose bonds the defect changes most, or one of several such, which is on or near a site of its own, 1.8 Å from the nearest part of the defect", "neighbours_in_r²SCAN": "5 O at 2.06 to 2.66 Å and 1 F at 2.25 Å", "Bader_charge_in_r²SCAN_e": 1.8, "against": "the line of Hf in the perfect crystal", "shift_eV": {"r²SCAN": -2.2, "HSE06": -2.39, "PBEsol": -1.84}, "agreement_between_methods": "The three methods agree on the sign. They span 0.55 eV, or 26% of their mean size.", "parts_in_r²SCAN_eV": {"initial_state": -1.15, "screening": -1.05}, "alignment_and_images_included_in_r²SCAN_eV": -0.33, "reference_sites_in_r²SCAN": [{"neighbours": "7 O at 2.04 to 2.25 Å", "Bader_charge_e": 2.65}]}], "structure_in_r²SCAN": {"shape": "One F lies 0.98 Å from a 3-fold site of O, with 3 Hf at 2.16 to 2.80 Å, 1 F at 2.29 Å and 4 O at 2.43 to 2.74 Å. One F lies between the sites, with 4 Hf at 2.25 to 2.67 Å, 1 F at 2.29 Å and 5 O at 2.49 to 2.71 Å. A 3-fold site of O is empty, 3.75 Å from the F and 1.75 Å from the F. Those two atoms are 2.29 Å apart. The empty site of O is of kind 2 of 2, which has 3 Hf at 2.04 to 2.14 Å in the perfect crystal. The site of O that holds F is of kind 2 of 2, which has 3 Hf at 2.04 to 2.14 Å in the perfect crystal.", "largest_force_eV_per_Å": 0.02, "triplet_above_the_closed_shell_at_this_structure_and_k_point_eV": 0.31, "nearest_and_most_shifted_atoms": {"columns": "atom, x, y and z (Å from the defect's middle), Bader charge (e), and initial-state shift (eV; F 1s, Hf 4f and O 1s) from its own site in the perfect crystal, or for one of the defect's own atoms from its reference", "rows": ["F1 -0.473 -0.896 1.712 -0.80 -1.55", "F2 0.233 0.482 0.020 -0.83 -1.31", "Hf3 -0.839 -0.949 -1.351 +1.80 -1.15", "Hf4 1.779 1.382 -1.461 +2.35 -0.33", "Hf5 -0.512 0.926 -3.624 +1.89 -1.38", "Hf6 -1.338 1.086 1.609 +2.68 +0.11", "Hf7 1.534 -1.544 1.180 +2.66 +0.19", "O8 -0.706 0.571 3.637 -1.29 -0.45", "O9 0.458 -3.175 1.793 -1.29 -0.36", "O10 1.169 2.084 -3.318 -1.30 -0.29", "O11 2.668 -0.019 -0.041 -1.35 -0.43", "O12 0.354 2.163 1.923 -1.29 -0.26", "O13 -2.371 -0.010 -0.019 -1.37 -0.40", "O14 0.793 -2.043 -0.727 -1.32 -0.12", "O15 0.795 3.017 -0.755 -1.30 -0.32", "O16 -2.936 -0.045 2.568 -1.35 -0.32", "O17 -2.059 -2.730 0.203 -1.33 -0.66", "O18 0.827 -0.324 -4.563 -1.30 -0.53", "O19 -1.596 2.657 -2.455 -1.36 -0.49", "Hf20 -3.089 1.491 -1.429 +2.58 -0.70", "Hf21 -2.626 -1.505 -4.053 +2.50 -0.81"]}, "references": {"F_O(+1)": "One F lies on a 3-fold site of O, with 3 Hf at 2.15 to 2.28 Å and 6 O at 2.48 to 2.77 Å. The site of O that holds F is of kind 2 of 2, which has 3 Hf at 2.04 to 2.14 Å in the perfect crystal."}, "primitive_cell_Å": ["5.1136 0.0000 -0.0068", "0.0000 5.1816 0.0000", "-0.8647 0.0000 5.2237"], "supercell_matrix": [[-1, 2, -1], [1, 2, 1], [2, -1, -1]], "nearest_image_Å": 12.4}, "run_times": ["r²SCAN relaxation in VASP, with core levels and a triplet's single point (144 atoms): 1,525 s on 16 vCPUs (AMD EPYC).", "r²SCAN relaxation of the perfect cell in VASP, with core levels and Bader charges (144 atoms): 341 s on 16 vCPUs (AMD EPYC).", "r²SCAN relaxation in VASP, with core levels, a triplet's single point and Bader charges (144 atoms): 707 s on 16 vCPUs (AMD EPYC).", "r²SCAN single point in VASP, and its Bader charges in critic2, 3 runs (144 atoms): 274 to 326 s each on 16 vCPUs (AMD EPYC, Intel Xeon).", "r²SCAN single points without a core hole and with each, in VASP, from a semilocal warm-up, 4 runs (144 atoms): 580 to 1,144 s each on 16 vCPUs (AMD EPYC).", "HSE06 single point without a core hole, in VASP, from a semilocal warm-up, 3 runs (144 atoms): 1,096 to 1,950 s each on 16 vCPUs (AMD EPYC, Intel Xeon).", "HSE06 single point with a core hole, in VASP, from a semilocal warm-up, 7 runs (144 atoms): 1,254 to 2,094 s each on 16 vCPUs (AMD EPYC, Intel Xeon).", "PBEsol single points without a core hole and with each, in VASP, from a semilocal warm-up, 4 runs (144 atoms): 345 to 549 s each on 16 vCPUs (AMD EPYC).", "PBEsol single point without a core hole, in VASP, from a semilocal warm-up (144 atoms): 222 s on 16 vCPUs (AMD EPYC)."]}